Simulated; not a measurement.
{"formula": "BaRuTeO6", "space_group": "P312", "property": "electric field gradients and quadrupole couplings", "method": {"name": "r²SCAN", "program": "dft", "known_error": "In our tests on 74 crystals, none a known magnet or with a U, 83 quadrupole couplings lay typically 10% from the measured ones, but small ones can be far off, and in four salts with nearly degenerate d orbitals Fe's Mössbauer splittings were mostly 1.6 to 3 times too large."}, "notes": ["The gradients are for atoms at rest. Vzz is the tensor's principal value of largest size. A coupling is the size of eQVzz/h, for the isotope's tabulated quadrupole moment Q (Stone, IAEA, INDC(NDS)-0833, 2021).", "Spin–orbit coupling is left out, which can move the gradients at and beside Te. In our tests it moved some heavy elements' by next to nothing, and Bi's in Bi₂Se₃ by over half.", "The gradients are those of the magnetic state, whose order, uneven filling of the orbitals or slight distortion can give a site a gradient or an asymmetry that the structure's symmetry forbids. Where it makes a site's atoms differ, the largest is given. An NQR line leaves out the hyperfine field of that order, which would split it.", "The remaining notes are on the crystal's structure and ground state.", "The magnetic orders were compared without spin–orbit coupling, which is strong on Ru, and can change which is lowest.", "r²SCAN can choose the wrong magnetic order, or give one to a crystal that really has none."], "caution": "Some of these results are doubtful; see the notes after them.", "structure": {"cell": {"a": 5.273, "c": 5.759}, "sites": [["Ba", "1a", 0, 0, 0], ["Ru", "1d", "1/3", "2/3", 0.5], ["Te", "1f", "2/3", "1/3", 0.5], ["O", "6l", 0.3905, 0.0066, 0.6917]], "relaxed_in": "r²SCAN", "starting_structure": "a calculated one, made by putting other elements into a structure from the Materials Project or the Crystallography Open Database and relaxing it with the learned potential PET-OMat"}, "values": {"sites": {"Ba": {"Vzz_1e21_V_per_m2": -10.2, "asymmetry": 0.0, "isotope": "137Ba", "quadrupole_coupling_size_MHz": 58.3, "highest_NQR_line_MHz": 29.1}, "Ru": {"Vzz_1e21_V_per_m2": -18.5, "asymmetry": 0.0, "isotope": "101Ru", "quadrupole_coupling_size_MHz": 206, "highest_NQR_line_MHz": 61.8}, "Te": {"Vzz_1e21_V_per_m2": 5.06, "asymmetry": 0.0}, "O": {"Vzz_1e21_V_per_m2": 8.93, "asymmetry": 0.86, "Vzz_axis": "at 22° to its shortest bond (to Te)", "isotope": "17O", "quadrupole_coupling_size_MHz": 5.53, "highest_NQR_line_MHz": 1.5}}}, "ground_state": {"method": "r²SCAN", "program": "dft", "energy_above_hull_meV_per_atom": 0, "magnetic_order": "antiferromagnetic", "kind_of_order_is_decided_in_this_method": false}, "notes_on_the_results": {"notes": ["By Löwdin's projections, O's p orbital along the axis of Vzz holds 1.51 electrons, and the two across it 1.73 each on average. These counts move charge from anions to cations, so they compare only between sites with like neighbours, and to about 0.03 electron. In our tests such counts followed large changes of a gradient, but not always those of about 10%.", "Where the asymmetry is near 1, Vzz's sign and axis say little.", "The remaining notes are on the crystal's structure and ground state.", "The magnetic order is undecided, since the lowest states are too close to rank with confidence.", "The gap depends on the order: in r²SCAN and on the same k-points, another state, with a net moment of 2.0 μB per formula unit, has a gap that is 0.09 eV narrower.", "Without a U, the gap in r²SCAN of a compound with moments on an open d shell can be several times too narrow."]}, "run_times": {"this_property": ["r²SCAN single point with electric field gradients (18 atoms, 196 k-points, spin-polarised): 14 s on 16 vCPUs (AMD EPYC).", "r²SCAN single point (18 atoms, 196 k-points, spin-polarised): 17 s on 16 vCPUs (AMD EPYC).", "Together these used 8.3 vCPU-minutes."]}}